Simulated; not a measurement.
{"series": "TaCl4*, on the clean faces of conductors", "what_changes": "the face", "about": "These values are gathered from the members' own records, and the series may have further members that aren't given here. A pair of members is compared in the methods that have both. The methods disagree on it if two put it in opposite orders, each by more than any stated margin, and it's otherwise too close to tell if one is within that margin. Signs are counted likewise. A percentage is null where the mean size is within the margin. Agreement between methods doesn't show that they're right.", "quantities": [{"quantity": "the energy of TaCl4(g) → TaCl4*, in eV", "methods_and_checks": ["Plane-wave PAW DFT. rev-vdW-DF2 made the structures and vibrations, from starts that learned potentials proposed, and r²SCAN+rVV10, optB88-vdW and RPBE are single points on those structures. optB88-vdW is close kin to rev-vdW-DF2, so their agreement shows little, and RPBE has no dispersion, so it binds large fragments too weakly. A star marks what is adsorbed. Each fragment is alone in its cell on a clean face, where a film that grows is crowded and rough. Energies are electronic, with no zero-point energy unless they say so. Against 9 binding energies of H, O and small molecules on Ru, Rh and Ir, derived from measurements, the mean absolute error was 0.33 eV (29% of the mean size) in rev-vdW-DF2, 0.49 (43%) in r²SCAN+rVV10, 0.33 (29%) in optB88-vdW and 0.29 (25%) in RPBE. In rev-vdW-DF2, all of them were too strong. RPBE's error is mostly that of NH₃ and two alkanes, which it binds too weakly or not at all. In rev-vdW-DF2, 7 differences between them of over 0.2 eV (0.61 on average) were 25% off, and 100% had the right sign. So rev-vdW-DF2 missed our pass mark (0.2 eV and 25%, with differences under 50% off and 85% right in sign). Trends between faces are barely tested. No measured case had a halogen, a precursor or a large ligand, or was on Mo or a compound. In all 26 whole reactions that were checked against tabulated enthalpies (of metal halides, carbonyls and RuO₄), all four methods put the way from the gaseous precursor to the film too far uphill, by a mean 1.6 to 1.9 eV a molecule (47% to 57% of the mean size). Their spread doesn't show this error, and how it's shared among the steps is unknown."], "members": [{"member": "Al₃Ta(110)", "note": "It had the program's warning on its electronic state: unconfirmed state.", "rev-vdW-DF2": -3.34, "r²SCAN+rVV10": -3.39, "optB88-vdW": -3.31, "RPBE": -1.9}, {"member": "TaSi₂(10-12)", "note": "In DFT 1 of its 4 starts didn't stay whole, and the lowest of those became TaCl3* + Cl*, so this minimum may be a high and short-lived one, whose energy is no guide to how strongly the face binds it.", "rev-vdW-DF2": -2.58, "r²SCAN+rVV10": -2.52, "optB88-vdW": -2.4, "RPBE": -0.94}, {"member": "ε-TaN(10-11)", "rev-vdW-DF2": -5.15, "r²SCAN+rVV10": -5.41, "optB88-vdW": -5.17, "RPBE": -3.26}], "agreement": {"margin": 0.05, "all methods but RPBE": {"on_each_member's_sign": {"agree": 3, "disagree": 0}, "on_each_pair's_order": {"agree": 3, "disagree": 0}}, "all methods": {"on_each_member's_sign": {"agree": 3, "disagree": 0}, "on_each_pair's_order": {"agree": 3, "disagree": 0}}, "r²SCAN+rVV10 against rev-vdW-DF2": {"on_each_member's_sign": {"agree": 3, "disagree": 0}, "on_each_pair's_order": {"agree": 3, "disagree": 0}, "mean_difference": -0.0833, "mean_absolute_difference_as_percent_of_the_mean_size": 3.3, "mean_absolute_difference_in_changes_between_members_as_percent_of_their_mean_size": 12.5}, "optB88-vdW against rev-vdW-DF2": {"on_each_member's_sign": {"agree": 3, "disagree": 0}, "on_each_pair's_order": {"agree": 3, "disagree": 0}, "mean_difference": 0.0633, "mean_absolute_difference_as_percent_of_the_mean_size": 2.1, "mean_absolute_difference_in_changes_between_members_as_percent_of_their_mean_size": 7.8}, "RPBE against rev-vdW-DF2": {"on_each_member's_sign": {"agree": 3, "disagree": 0}, "on_each_pair's_order": {"agree": 3, "disagree": 0}, "mean_difference": 1.66, "mean_absolute_difference_as_percent_of_the_mean_size": 44.9, "mean_absolute_difference_in_changes_between_members_as_percent_of_their_mean_size": 17.5}}}]}